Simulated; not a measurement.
{"formula": "RbK2HgF6", "space_group": "P2_1/c", "property": "electric field gradients and quadrupole couplings", "method": {"name": "r²SCAN", "program": "dft", "known_error": "These runs use the DFT code's usual PAW data, as the ground state did."}, "notes": ["The gradients are for atoms at rest. Vzz is the tensor's principal value of largest size. A coupling is the size of eQVzz/h, for the isotope's tabulated quadrupole moment Q (Stone, IAEA, INDC(NDS)-0833, 2021). A site's number counts its element's sites in the structure's order.", "Spin–orbit coupling is left out, which can move the gradients at and beside Hg. In our tests it moved some heavy elements' by next to nothing, and Bi's in Bi₂Se₃ by over half.", "We haven't compared a gradient at Hg with measurement, so the known error doesn't cover it.", "The gradients are those of the magnetic state, whose order, uneven filling of the orbitals or slight distortion can give a site a gradient or an asymmetry that the structure's symmetry forbids. Where it makes a site's atoms differ, the largest is given. An NQR line leaves out the hyperfine field of that order, which would split it.", "The remaining notes are on the crystal's structure and ground state.", "r²SCAN can choose the wrong magnetic order, or give one to a crystal that really has none."], "caution": "Some of these results are doubtful; see the notes after them.", "structure": {"cell": {"a": 6.36, "b": 6.805, "c": 10.632, "beta": 123.36}, "sites": [["Rb", "2a", 0, 0, 0], ["K", "4e", 0.2083, 0.0512, 0.7339], ["Hg", "2d", 0.5, 0, 0.5], ["F", "4e", 0.1967, 0.1641, 0.4703], ["F", "4e", 0.2099, 0.7371, 0.3906], ["F", "4e", 0.4212, 0.0924, 0.2898]], "relaxed_in": "r²SCAN", "starting_structure": "a calculated one from the Alexandria database"}, "values": {"sites": {"Rb": {"Vzz_1e21_V_per_m2": -4.77, "asymmetry": 0.96, "isotope": "87Rb", "quadrupole_coupling_size_MHz": 15.4, "highest_NQR_line_MHz": 8.8}, "K": {"Vzz_1e21_V_per_m2": 2.14, "asymmetry": 0.7, "isotope": "39K", "quadrupole_coupling_size_MHz": 3.12, "highest_NQR_line_MHz": 1.68}, "Hg": {"Vzz_1e21_V_per_m2": -20.6, "asymmetry": 0.12, "Vzz_axis": "at 85° to its shortest bond (to F)", "isotope": "201Hg", "quadrupole_coupling_size_MHz": 193, "highest_NQR_line_MHz": 96.7}, "F1": {"Vzz_1e21_V_per_m2": 16.4, "asymmetry": 0.05}, "F2": {"Vzz_1e21_V_per_m2": 4.49, "asymmetry": 0.15}, "F3": {"Vzz_1e21_V_per_m2": 16.9, "asymmetry": 0.02}}}, "ground_state": {"method": "r²SCAN", "program": "dft", "energy_above_hull_meV_per_atom": 14, "magnetic_order": "antiferromagnetic", "kind_of_order_is_decided_in_this_method": false}, "notes_on_the_results": {"notes": ["Among the atoms of Hg, Vzz lies along 2 different directions.", "Where the asymmetry is near 1, Vzz's sign and axis say little.", "The remaining notes are on the crystal's structure and ground state.", "The magnetic order is undecided, since the lowest states are too close to rank with confidence.", "The gap depends on the order: in r²SCAN and on the same k-points, another state, with a net moment of 1.0 μB per formula unit, has a gap that is 0.11 eV narrower.", "In r²SCAN, a gap as narrow as this crystal's is often half the real one, or less."]}, "run_times": {"this_property": ["r²SCAN single point with electric field gradients (40 atoms, 54 k-points, spin-polarised): 61 s on 16 vCPUs (Intel Xeon)."]}}